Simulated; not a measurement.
{"material": "C2/m SrBi₂O₄(100) on Pnma GeSe(001)", "family": "junctions of semiconductors and insulators", "design": {"substrate": "GeSe", "film": "SrBi2O4", "fit": 1}, "method": "One abrupt interface between two stoichiometric slabs in vacuum, at 0 K, with the film strained to the substrate. Indices are on the axes of each space group's standard setting. Each crystal was relaxed beforehand in r²SCAN+rVV10 in VASP. The learned potential PET-MAD ranked its faces and endings, and with D3 chose the arrangement, and but for magnetic metals and some other magnets set the film's thinning and inner displacements and each slab's far face, which DFT holds as they are. r²SCAN+rVV10 in our DFT code (PAW, 480 eV, dipole correction) relaxed up to 6 Å on each side of the interface, and the same atoms of each slab alone, for up to three pairs of endings. The values are those of the pair with the highest work of separation less the cost of its two cuts, which is the potential's less what the bare slabs gain in DFT. Band edges are those of the unstrained bulk crystals in HSE06, plus any spin–orbit shift from r²SCAN in VASP, lined up by the atoms' potentials in each slab's middle, and followed to the interface along any field there.", "check_against_measurements": {"summary": "The valence offsets were compared with published measurements on 103 pairs, whatever face was measured, and the conduction offsets on 40, many of them derived from measured gaps. They were 0.91 and 0.93 eV off (root mean square). Half of the valence offsets were within 0.38 eV, but 19 missed by over 1 eV, and the worst by 3.9 eV. Sorted afterwards, those with a face that is said to be made neutral by a partly filled plane, or with a warning of a field, did no better than predicting no change, and those with a gap of over 6 eV were about 1.2 eV off. The work and the dipole are unchecked. About a fifth of the library was added after this comparison: most of its magnets, ordered alloys and semimetals, every crystal of over 24 atoms, and those with Pr, Nd or a noble gas.", "properties": {"valence offset": {"bar": "missed, with a mean error in a change of 0.92 eV, against a bar of 0.35 and 1.76 for predicting no change", "least_change_taken_as_resolved": "0.95 eV"}, "conduction offset": {"bar": "missed, with a mean error in a change of 0.70 eV, against a bar of 0.35 and 1.42 for predicting no change", "least_change_taken_as_resolved": "0.95 eV"}}}, "known_limit": "Our DFT code often warns that a k-mesh, which is shifted off Γ, lacks the crystal's symmetry. For 107 bulk crystals with that warning, the HSE06 gaps were within 0.1 eV of VASP's. Its effect on the slabs is untested.", "warnings": ["Nothing tests whether the two crystals would react, or whether this interface could be grown. Other faces, endings or oxygen contents can give very different values."], "caution": "Some of these results are doubtful; see the notes after them.", "substrate": {"formula": "GeSe", "space_group": "Pnma", "lattice_lengths_A": [10.904, 3.785, 4.571], "face": "(001)", "cells_in_the_ending": 1, "outer_planes_before_relaxing": "Ge, Se₂ at 1.8 Å, Ge at 2.3 Å", "hse06_gap_eV": 1.33, "r2scan_rvv10_gap_without_spin_orbit_coupling_eV": 1.04, "spin_orbit_coupling_included": true, "bare_ionisation_energy_eV": 4.86, "bare_electron_affinity_eV": 3.53}, "film": {"formula": "SrBi2O4", "space_group": "C2/m", "lattice_lengths_A": [19.207, 4.337, 6.036], "face": "(100)", "cells_in_the_ending": 1, "outer_planes_before_relaxing": "BiO₂, Bi at 0.4 Å, O at 1.9 Å, O at 2.5 Å", "note": "The lattice lengths are the unstrained crystal's, and the bare levels the strained film's.", "hse06_gap_eV": 3.53, "r2scan_rvv10_gap_without_spin_orbit_coupling_eV": 2.99, "spin_orbit_coupling_included": true, "bare_ionisation_energy_eV": 5.42, "bare_electron_affinity_eV": 1.89}, "fit": "3 cells of SrBi₂O₄(100) on 2 of GeSe(001), with [011] along [010], in 82.6 Å² and 164 atoms; the film is strained by +3.5% and +1.5% in the plane and −1.6% along its normal", "values": {"valence_offset_eV": -0.83, "conduction_offset_eV": 1.37, "work_of_separation_J_per_m2": 0.2, "shortest_distance_across_A": 3.4, "interface_dipole_eV": -0.27, "alignment": "straddling (type I), with the lower conduction edge in GeSe and the higher valence edge in GeSe"}, "standard_errors": {}, "definitions": {"valence_offset_eV": "The film's valence edge less the substrate's.", "conduction_offset_eV": "The film's conduction edge less the substrate's.", "work_of_separation_J_per_m2": "The energy to part the interface into two relaxed slabs, with the film still strained.", "shortest_distance_across_A": "The shortest distance between an atom of the substrate and one of the film.", "interface_dipole_eV": "How far joining raises the film's levels against the substrate's, from where a common vacuum level puts them."}, "search": ["the learned potential PET-MAD, with D3's dispersion, relaxed 32 placings, and has a work of separation of 0.19 J/m² for this one", "GeSe ends, before relaxing and in one cell of its face, in Ge, Se₂ at 1.8 Å, Ge at 2.3 Å", "SrBi₂O₄ ends, before relaxing and in one cell of its face, in BiO₂, Bi at 0.4 Å, O at 1.9 Å, O at 2.5 Å"], "other_endings": [], "bonding": "shortest distance across 3.40 Å (Bi–Ge, the film's atom first); contacts within 1.17 times their covalent radii and 0.7 Å of both atoms' shortest: none", "structure": {"cell_A": [[7.571, 0.0, 0.0], [0.0, 10.904, 0.0], [0.0, 0.0, 56.0]], "symbols": "Ge Se Se Ge Ge Se Se Ge Ge Se Se Ge Ge Se Se Ge Ge Se Se Ge Ge Se Se Ge Ge Se Se Ge Ge Se Se Ge Ge Se Se Ge Ge Se Se Ge Ge Se Se Ge Ge Se Se Ge Ge Se Se Ge Ge Se Se Ge Ge Se Se Ge Ge Se Se Ge Ge Se Se Ge Ge Se Se Ge Ge Se Se Ge Ge Se Se Ge Bi O O Bi O O Sr Sr O O Bi O O Bi Bi O O Bi O O Sr Sr O O Bi O O Bi Bi O O Bi O O Sr Sr O O Bi O O Bi Bi O O Bi O O Sr Sr O O Bi O O Bi Bi O O Bi O O Sr Sr O O Bi O O Bi Bi O O Bi O O Sr Sr O O Bi O O Bi", "substrate_atoms": 80, "positions_from_the_learned_potential_A": [[2.84, 0.51, 7.1], [0.95, 1.53, 8.46], [2.84, 9.2, 8.38], [0.94, 4.1, 8.93], [0.94, 9.58, 10.06], [2.84, 3.81, 10.6], [0.95, 7.09, 10.68], [2.84, 1.29, 11.25], [2.84, 6.82, 12.37], [0.95, 1.61, 12.94], [2.84, 9.29, 13.04], [0.95, 4.11, 13.52], [0.95, 9.56, 14.74], [2.84, 3.84, 15.22], [0.95, 7.06, 15.32], [2.84, 1.34, 15.8], [2.84, 6.8, 17.03], [0.95, 1.61, 17.51], [2.84, 9.29, 17.61], [0.95, 4.11, 18.09], [0.95, 9.56, 19.31], [2.84, 3.84, 19.79], [0.95, 7.06, 19.9], [2.84, 1.34, 20.38], [2.84, 6.8, 21.6], [0.95, 1.61, 22.08], [2.84, 9.29, 22.18], [0.95, 4.11, 22.66], [0.95, 9.56, 23.88], [2.84, 3.84, 24.36], [0.95, 7.07, 24.45], [2.84, 1.35, 25.01], [2.84, 6.74, 26.13], [0.95, 1.6, 26.72], [2.84, 9.27, 26.82], [0.94, 4.08, 27.3], [0.95, 9.52, 28.49], [2.83, 3.73, 29.0], [0.95, 6.96, 28.88], [2.84, 5.95, 30.22], [6.62, 0.51, 7.1], [4.73, 1.53, 8.46], [6.62, 9.2, 8.38], [4.73, 4.1, 8.93], [4.73, 9.58, 10.06], [6.62, 3.81, 10.6], [4.73, 7.09, 10.68], [6.62, 1.29, 11.25], [6.63, 6.82, 12.37], [4.73, 1.61, 12.94], [6.62, 9.29, 13.04], [4.73, 4.11, 13.52], [4.73, 9.56, 14.74], [6.62, 3.84, 15.22], [4.73, 7.06, 15.32], [6.62, 1.34, 15.8], [6.62, 6.8, 17.03], [4.73, 1.61, 17.51], [6.62, 9.29, 17.61], [4.73, 4.11, 18.09], [4.73, 9.56, 19.31], [6.62, 3.84, 19.79], [4.73, 7.06, 19.9], [6.62, 1.34, 20.38], [6.62, 6.8, 21.6], [4.73, 1.61, 22.08], [6.62, 9.29, 22.18], [4.73, 4.11, 22.66], [4.73, 9.56, 23.88], [6.62, 3.84, 24.36], [4.73, 7.07, 24.46], [6.63, 1.35, 25.01], [6.63, 6.74, 26.13], [4.73, 1.59, 26.73], [6.62, 9.26, 26.83], [4.72, 4.07, 27.3], [4.72, 9.52, 28.5], [6.62, 3.71, 28.99], [4.71, 6.97, 28.84], [6.6, 5.95, 30.18], [7.08, 0.14, 48.9], [6.32, 2.3, 48.63], [1.24, 1.35, 48.58], [0.5, 3.54, 48.56], [6.51, 10.63, 47.0], [3.05, 10.84, 46.55], [6.12, 2.17, 45.86], [4.96, 9.49, 45.46], [0.47, 0.83, 44.79], [4.58, 1.01, 44.28], [0.44, 0.83, 42.77], [7.29, 3.01, 42.69], [4.74, 9.32, 42.65], [6.51, 7.86, 42.38], [6.42, 2.39, 39.52], [0.63, 0.93, 39.25], [0.6, 3.6, 39.21], [4.92, 9.42, 39.13], [0.79, 9.24, 37.61], [4.9, 9.44, 37.12], [0.41, 0.76, 36.42], [4.29, 0.82, 36.01], [7.39, 3.0, 35.37], [6.4, 10.54, 34.87], [2.32, 10.34, 33.31], [1.58, 1.62, 33.29], [4.08, 0.66, 33.2], [5.84, 10.11, 32.97], [2.03, 7.41, 48.9], [1.27, 9.57, 48.63], [3.76, 8.62, 48.58], [3.03, 10.81, 48.56], [1.46, 6.99, 47.0], [5.58, 7.2, 46.55], [1.08, 9.44, 45.86], [7.48, 5.85, 45.46], [3.0, 8.1, 44.79], [7.1, 8.28, 44.28], [2.97, 8.1, 42.77], [2.24, 10.28, 42.69], [7.26, 5.68, 42.65], [1.47, 4.22, 42.38], [1.37, 9.66, 39.52], [3.15, 8.2, 39.25], [3.12, 10.87, 39.21], [7.44, 5.79, 39.13], [3.31, 5.6, 37.61], [7.41, 5.79, 37.12], [2.92, 8.05, 36.45], [6.81, 8.09, 36.05], [2.32, 10.32, 35.32], [1.4, 6.89, 34.95], [4.86, 6.71, 33.38], [4.11, 8.88, 33.27], [6.61, 7.95, 33.32], [0.77, 6.47, 33.07], [4.56, 3.77, 48.9], [3.79, 5.94, 48.63], [6.29, 4.98, 48.58], [5.55, 7.17, 48.56], [3.99, 3.36, 47.0], [0.53, 3.57, 46.55], [3.6, 5.8, 45.86], [2.44, 2.22, 45.46], [5.52, 4.46, 44.79], [2.05, 4.65, 44.28], [5.49, 4.47, 42.77], [4.77, 6.65, 42.69], [2.22, 2.05, 42.65], [3.99, 0.59, 42.38], [3.9, 6.02, 39.52], [5.67, 4.56, 39.25], [5.64, 7.23, 39.21], [2.4, 2.15, 39.13], [5.83, 1.97, 37.61], [2.37, 2.15, 37.12], [5.47, 4.41, 36.39], [1.78, 4.44, 36.04], [4.81, 6.72, 35.39], [3.91, 3.24, 34.87], [7.37, 3.07, 33.35], [6.64, 5.25, 33.54], [1.56, 4.3, 33.27], [3.32, 2.83, 32.97]], "relaxed_positions_A": [[2.84, 0.51, 7.1], [0.95, 1.53, 8.46], [2.84, 9.2, 8.38], [0.94, 4.1, 8.93], [0.94, 9.58, 10.06], [2.84, 3.81, 10.6], [0.95, 7.09, 10.68], [2.84, 1.29, 11.25], [2.84, 6.82, 12.37], [0.95, 1.61, 12.94], [2.84, 9.29, 13.04], [0.95, 4.11, 13.52], [0.95, 9.56, 14.74], [2.84, 3.84, 15.22], [0.95, 7.06, 15.32], [2.84, 1.34, 15.8], [2.84, 6.8, 17.03], [0.95, 1.61, 17.51], [2.84, 9.29, 17.61], [0.95, 4.11, 18.09], [0.95, 9.56, 19.31], [2.84, 3.84, 19.79], [0.95, 7.06, 19.9], [2.84, 1.34, 20.38], [2.84, 6.8, 21.6], [0.95, 1.61, 22.08], [2.84, 9.29, 22.18], [0.95, 4.11, 22.66], [0.95, 9.56, 23.88], [2.84, 3.84, 24.36], [0.94, 7.07, 24.47], [2.83, 1.36, 25.02], [2.83, 6.74, 26.16], [0.94, 1.62, 26.74], [2.83, 9.3, 26.78], [0.93, 4.11, 27.3], [0.94, 9.52, 28.49], [2.82, 3.71, 29.01], [0.94, 6.94, 28.83], [2.86, 5.97, 30.21], [6.62, 0.51, 7.1], [4.73, 1.53, 8.46], [6.62, 9.2, 8.38], [4.73, 4.1, 8.93], [4.73, 9.58, 10.06], [6.62, 3.81, 10.6], [4.73, 7.09, 10.68], [6.62, 1.29, 11.25], [6.63, 6.82, 12.37], [4.73, 1.61, 12.94], [6.62, 9.29, 13.04], [4.73, 4.11, 13.52], [4.73, 9.56, 14.74], [6.62, 3.84, 15.22], [4.73, 7.06, 15.32], [6.62, 1.34, 15.8], [6.62, 6.8, 17.03], [4.73, 1.61, 17.51], [6.62, 9.29, 17.61], [4.73, 4.11, 18.09], [4.73, 9.56, 19.31], [6.62, 3.84, 19.79], [4.73, 7.06, 19.9], [6.62, 1.34, 20.38], [6.62, 6.8, 21.6], [4.73, 1.61, 22.08], [6.62, 9.29, 22.18], [4.73, 4.11, 22.66], [4.73, 9.56, 23.88], [6.62, 3.84, 24.36], [4.73, 7.07, 24.47], [6.62, 1.35, 25.02], [6.62, 6.74, 26.16], [4.73, 1.61, 26.74], [6.62, 9.29, 26.79], [4.72, 4.09, 27.31], [4.72, 9.53, 28.48], [6.62, 3.72, 29.02], [4.71, 6.95, 28.77], [6.58, 5.98, 30.19], [7.09, 0.14, 48.87], [6.33, 2.31, 48.61], [1.25, 1.35, 48.56], [0.52, 3.54, 48.54], [6.52, 10.63, 46.98], [3.07, 10.84, 46.53], [6.13, 2.17, 45.84], [4.97, 9.49, 45.44], [0.49, 0.84, 44.76], [4.59, 1.02, 44.26], [0.45, 0.84, 42.75], [7.3, 3.02, 42.66], [4.75, 9.32, 42.62], [6.52, 7.87, 42.36], [6.43, 2.39, 39.5], [0.64, 0.93, 39.23], [0.61, 3.6, 39.19], [4.93, 9.43, 39.1], [0.8, 9.24, 37.59], [4.91, 9.45, 37.1], [0.42, 0.76, 36.42], [4.3, 0.83, 36.0], [7.39, 3.01, 35.35], [6.43, 10.54, 34.83], [2.33, 10.35, 33.31], [1.6, 1.63, 33.3], [4.1, 0.67, 33.24], [5.84, 10.1, 32.94], [2.04, 7.41, 48.87], [1.28, 9.58, 48.61], [3.78, 8.62, 48.56], [3.04, 10.81, 48.54], [1.48, 7.0, 46.98], [5.59, 7.21, 46.53], [1.09, 9.44, 45.84], [7.5, 5.86, 45.44], [3.01, 8.11, 44.76], [7.11, 8.29, 44.26], [2.98, 8.11, 42.75], [2.26, 10.29, 42.66], [7.28, 5.69, 42.62], [1.48, 4.23, 42.36], [1.39, 9.66, 39.5], [3.16, 8.2, 39.23], [3.13, 10.87, 39.19], [7.46, 5.79, 39.1], [3.32, 5.61, 37.59], [7.43, 5.8, 37.1], [2.93, 8.05, 36.46], [6.81, 8.1, 36.03], [2.32, 10.32, 35.32], [1.41, 6.9, 34.91], [4.86, 6.71, 33.38], [4.11, 8.89, 33.26], [6.62, 7.95, 33.29], [0.78, 6.47, 33.05], [4.57, 3.78, 48.87], [3.81, 5.94, 48.61], [6.3, 4.99, 48.56], [5.56, 7.18, 48.54], [4.0, 3.36, 46.98], [0.54, 3.58, 46.53], [3.61, 5.81, 45.84], [2.45, 2.22, 45.44], [5.53, 4.47, 44.76], [2.07, 4.65, 44.26], [5.5, 4.47, 42.75], [4.78, 6.66, 42.66], [2.23, 2.05, 42.62], [4.0, 0.6, 42.36], [3.91, 6.03, 39.5], [5.68, 4.57, 39.23], [5.66, 7.24, 39.19], [2.41, 2.16, 39.1], [5.84, 1.97, 37.59], [2.38, 2.16, 37.1], [5.48, 4.41, 36.4], [1.78, 4.44, 36.03], [4.82, 6.72, 35.38], [3.92, 3.26, 34.84], [7.39, 3.07, 33.34], [6.65, 5.26, 33.51], [1.57, 4.31, 33.24], [3.33, 2.84, 32.95]], "largest_force_eV_per_A": 0.033}, "notes_on_the_results": {"warnings": ["The calculated cell of GeSe differs in shape from its measured one by over 5%, so the fit and the strains may not be the real crystal's."]}, "run_times": ["structure search with the learned potential PET-MAD and D3 (164 atoms): 503 s on 16 vCPUs (AMD EPYC).", "r²SCAN+rVV10 potentials and edges of a bulk crystal in our DFT code, 2 runs (8 to 14 atoms): 7 to 9 s each on 16 vCPUs (AMD EPYC).", "HSE06 band edges of a bulk crystal in our DFT code, 2 runs (8 to 14 atoms): 10 to 13 s each on 16 vCPUs (AMD EPYC).", "r²SCAN+rVV10 relaxation of a slab in our DFT code, 3 runs (80 to 164 atoms): 86 to 586 s each on 16 vCPUs (AMD EPYC, Intel Xeon).", "r²SCAN+rVV10 single point of a slab in our DFT code, 3 runs (80 to 164 atoms): 70 to 313 s each on 16 vCPUs (AMD EPYC, Intel Xeon)."]}